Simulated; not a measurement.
{"formula": "Rb2KYF6", "space_group": "Fm-3m", "property": "orbital make-up of the electronic states", "method": {"name": "r²SCAN, with Löwdin's projections of the states", "program": "our DFT code", "known_error": "In our tests on 61 crystals, our DFT code and VASP agreed within 0.05 eV on a centre and 1 point on a share nine times in ten, but another choice of orbitals often changes a share by 10 to 60% of itself, and typically moves a centre by 0.1 eV, or by 0.3 for an early metal's d and 0.7 for a metal's p."}, "notes": ["Our DFT code projects the states on free atoms' orbitals, made orthogonal by Löwdin's method, and our own script averages over energy, so counts and shares are approximate.", "A shell's centre is the mean energy of the middle 80% of its filled states, over all its element's atoms, and its marks are the means around their 10% and 90% points. Its count includes its share of the bonds, so a formally empty shell has one too.", "What a shell has below the lowest energy that is counted, as in the 2s bands of N, O and F, is left out, so its count can be short.", "Energies are from the valence-band top, and states are counted down to −12 eV, or −17 for Rb 4p and K 3p. A shell may have gaps between its marks, so its centre is a mean and needn't be a level. Weight in a distant band can pull a mark far out, and the centre too.", "The shares of the highest filled and the lowest empty state are means over any states that are degenerate with them. Those within 0.3 eV can differ, since a flatter band nearby can outweigh that state.", "The d shell of Y is wide enough to take in part of the neighbours' states, so its weight in the filled states can be too high.", "These states are calculated without spin–orbit coupling, which would split Rb 4p.", "The remaining notes are on the crystal's structure and ground state.", "The gap of a halide in r²SCAN is typically 25 to 35% too narrow, by our tests."], "caution": "Some of these results are doubtful; see the notes after them.", "structure": {"cell": {"a": 9.317}, "sites": [["Rb", "8c", 0.25, 0.25, 0.25], ["K", "4a", 0, 0, 0], ["Y", "4b", 0.5, 0.5, 0.5], ["F", "24e", 0.2685, 0, 0]], "relaxed_in": "r²SCAN", "starting_structure": "a calculated one from the Materials Cloud three-dimensional crystals database, as copied in the data set Massive Atomic Diversity"}, "values": {"filled_shells": {"Rb 4p": {"electrons_per_atom": 6.0, "centre_eV": -7.41, "lower_mark_eV": -7.5, "upper_mark_eV": -7.3}, "K 3p": {"electrons_per_atom": 6.0, "centre_eV": -8.44, "lower_mark_eV": -8.5, "upper_mark_eV": -8.4}, "Y 4d": {"electrons_per_atom": 1.1, "centre_eV": -1.19, "lower_mark_eV": -1.8, "upper_mark_eV": -1.0}, "F 2p": {"electrons_per_atom": 5.7, "centre_eV": -0.58, "lower_mark_eV": -1.3, "upper_mark_eV": -0.1}}, "shares_within_0.3_eV_of_the_valence_band_top_percent": {"F 2p": 98, "the rest": 2}, "shares_within_0.3_eV_of_the_conduction_band_bottom_percent": {"F 2p": 1, "the rest": 99}, "shares_of_the_highest_filled_state_percent": {"F 2p": 100}, "shares_of_the_lowest_empty_state_percent": {"the rest": 100}}, "ground_state": {"method": "r²SCAN", "program": "our DFT code", "energy_above_hull_meV_per_atom": 37, "magnetic_order": "none"}, "notes_on_the_results": {"notes": ["The highest energy at which Rb 4p holds most of the states is −7.32 eV, and the next band begins 5.75 eV above that. The highest energy at which K 3p holds most of the states is −8.42 eV, and the next band begins 0.90 eV above that.", "The rest of the states lies in shells that aren't named, such as most elements' outer s, or in no orbital, as between the atoms. At the conduction-band bottom it is so large that the named shells are a poor description. Most metals' empty p shells aren't projected on, so their neighbours' counts and shares take in part of that weight.", "The remaining notes are on the crystal's structure and ground state.", "Another structure of this formula, one from the Materials Project in space group P2_1/c, lies 31 meV per atom below the crystal."]}, "run_times": {"this_property": ["Our DFT code, r²SCAN single point with density of states (10 atoms, 5×5×5 k-mesh, 11×11×11 k-mesh for the density of states): 6 s on 16 vCPUs (AMD EPYC)."]}}